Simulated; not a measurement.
{"formula": "Sc2AsO2", "space_group": "I4/mmm", "property": "optical response and colour of a metal", "method": {"name": "r²SCAN", "program": "dft", "known_error": "In our tests on 21 metals, its reflectance near 633 nm missed the measured one by 4 percentage points in the median, but by 19 to 28 in copper, TiN and AuAl₂, and in an earlier test by 38 in VN."}, "notes": ["The spectrum is that of independent particles, without local fields or spin–orbit coupling. The free electrons' damping isn't calculated, but taken as 0.1 eV. The transitions between bands are smeared by 0.1 eV, and their lifetimes, which would smooth peaks and dips, are left out.", "A reflectance is a flat surface's at normal incidence, and the colour is that of its mirror reflection in daylight. They and ε are means over polarisations. The film is free-standing and has that mean ε, and the sunlight is AM1.5G. The sphere is far smaller than the wavelength, and a value for a range is a mean over photon energy. The dip is the lowest clear local minimum from 390 to 750 nm, and its place is only rough.", "The lowest plasmon is taken as the first energy at which ε₁ rises through zero with an ε₂ under 2, or under 5 if that zero is sharp. The strongest peak of energy loss can lie far higher."], "values": {"unscreened_plasma_energy_of_free_electrons_eV": 4.95, "least_unscreened_plasma_energy_over_polarisations_eV": 0.44, "polarisation_of_plasmon_and_onset": "across c", "lowest_plasmon_eV": 2.2, "interband_onset_eV": null, "width_of_clear_window_above_plasmon_eV": 0.34, "reflectance_percent": {"450 nm": 22, "550 nm": 11, "633 nm": 61, "650 nm": 63}, "permittivity_at_633_nm": {"ε1": 0.83, "ε2": 0.49}, "dip_in_reflectance": {"wavelength_nm": 540, "reflectance_percent": 9}, "interband_ε2": {"0.5 eV": 4.7, "0.75 eV": 1.1, "1 eV": 0.46, "1.25 eV": 0.28, "1.5 eV": 0.25, "2 eV": 0.16, "3 eV": 4.5, "5 eV": 5.7}, "colour_CIELAB": {"L*": 59, "a*": 46, "b*": 10, "C*": 47}, "sunlight_absorbed_by_an_opaque_piece_percent": 47, "daylight_through_a_10_nm_film_percent": 93, "width_of_hyperbolic_range_eV": 1.84, "absorption_of_a_small_sphere_in_water_um2_per_um3": {"400 to 700 nm": 24, "700 to 1350 nm": 3.9}, "mean_interband_ε2_from_800_to_2500_nm": 0.92}, "structure": {"cell": {"a": 3.551, "c": 12.034}, "sites": [["As", "2a", 0, 0, 0], ["Sc", "4e", 0, 0, 0.3358], ["O", "4d", 0, 0.5, 0.25]], "relaxed_in": "r²SCAN", "starting_structure": "a guess, made by putting other elements into a structure that a learned potential had relaxed, and scaling its cell"}, "ground_state": {"method": "r²SCAN", "program": "dft", "energy_above_hull_meV_per_atom": 193, "magnetic_order": "none"}, "notes_on_the_results": {"notes": ["The free electrons' plasma energy is 4.95 eV (6.1 across c and 0.4 along c). The plasmon is given for light polarised across c, where the crystal conducts best. With the transitions between bands, the lowest plasmon lies at 2.20 eV, where that polarisation's ε₁ rises through zero and ε₂, with the free electrons' part, is 0.52. By axis, the lowest plasmons are: 2.20 eV across c and none under 8 eV (a zero at 0.13 eV is too damped) along c.", "Up to 8 eV, the mean ε₂ of the transitions between bands has a local peak of 13 at 4.4 eV. For light polarised across c, the ε₂ of the transitions between bands is already over 1 at 0.3 eV, the lowest energy that is looked at, so no onset is given. But it falls under 1 higher up. Counting only energies below 5 eV, it stays there longest from 0.89 eV, and that stretch ends at 2.54 eV. It stays under 1 from the plasmon up to 2.54 eV, which is a clear window of 0.34 eV.", "At 633 nm, by axis, ε is −2.7 + 0.69i across c and 7.9 + 0.08i along c. Depending on the polarisation, it reflects 80% across c and 23% along c, a contrast of 58 points by the unrounded values.", "Between 0.5 and 5 eV, a small sphere of it in water absorbs with its most prominent peak at 1.90 eV, where its cross-section for each volume is 180 μm² per μm³ and ε is −3.5 + 0.75i for the polarisation that absorbs most. The sphere's plasmon needs ε₁ near −3.5 and a small ε₂.", "From 0.3 eV, the lowest energy that is looked at, to 2.14 eV the crystal is hyperbolic: ε₁ is negative for one polarisation and positive for another, and in both larger in size than ε₂. The loss matters least at 1.22 eV, where ε is −20 + 2.4i across c and 7.1 + 0.07i along c. Its upper end is set by the negative ε₁, and just beyond it ε is −0.55 + 0.55i across c."]}, "run_times": {"this_property": ["r²SCAN single point with independent-particle optics (5 atoms, 800 k-points, 400-point k-mesh for the optics, 59 bands, k·p interpolation between the k-points): 25 s on 4 vCPUs (AMD EPYC)."]}}